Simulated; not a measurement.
{"material": "amorphous SiO₂/largely crystalline HfO₂ with an oxide layer of 75% La and 25% P", "family": "dipole layers between amorphous silica and largely crystalline hafnia", "design": {"dopant": "La", "codopant": "P", "share": 25}, "added_cations_1e14_per_cm2": {"La": 5.44, "P": 1.81}, "method": "Learned potentials made this structure. NEP89 quenched the two films, and PET-MAD relaxed them, and then, with every mass set to 25 u, melted the middle of the stack at 5000 K, held it at 3200 K for 4.5 ps, cooled it to 1400 K in 9 ps and then to 100 K, and relaxed it. r²SCAN at 500 eV (PAW, Γ point, dipole correction) then relaxed it for up to 12 steps, towards 0.12 eV/Å. Atoms tagged 0 stayed where the potentials put them, and those tagged 2 moved as one body. The undoped stacks' and crystalline oxides' values were calculated beforehand in the DFT code, with the same PAW files. A threshold shift is the vacuum step of a blank, which is the same stack with a layer of HfO₂, less this stack's. In trials with P alone, no chain of bonds joined the silica to the hafnia in 3 of 16 cells. The shift of such a cell is that of two separate faces with the oxide between them, and not of a bonded gate stack.", "check_against_measurements": "This method missed its check: for six elements, differences between mean shifts were 0.32 V off, where 0.25 was allowed and predicting no change gives 0.44. That supports a large change's direction, and not its size. The other quantities are unchecked. No measured shift was compared for P.", "limits": "There is no silicon channel, gate metal or fixed charge, and the layer was put at the interface by hand. The potentials have no explicit long-range electrostatics. PET-MAD's energies favour large dipoles more than r²SCAN's do, so it probably exaggerates differences between layers. The slab's free faces can set its gap. The melt's height is fixed by an assumed volume for each oxide, which the added thickness mostly repeats.", "note": "This is one small glass. Its step scatters from glass to glass by 0.6 to 1.2 V, depending on the layer, so only the mean of many is a prediction. A state's shares are as the DFT code divides it among the atoms, and another division would give other shares.", "zero_of_the_shifts": "The blank only adds HfO₂ to HfO₂, which should shift nothing, yet its vacuum step lies 0.26 ± 0.05 V from that of the stack with no layer, for an unknown cause. So the zero of these shifts is unsure by about that much, and those from the blank were mostly more negative than the measured ones.", "threshold_shift_of_all_cells_V": {"mean": -0.515, "standard_error": 0.074, "cells": 128, "mean_from_the_stack_with_no_layer": -0.25}, "r2SCAN": {"vacuum_step_hafnia_less_silica_eV": -0.288, "slab_gap_eV": 3.785, "highest_filled_state_shares": {"O": 0.95, "Si": 0.0, "Hf": 0.05, "La": 0.0, "P": 0.0}, "lowest_empty_state_shares": {"O": 0.05, "Si": 0.0, "Hf": 0.0, "La": 0.94, "P": 0.0}, "threshold_shift_V": -1.392, "largest_force_left_eV_per_angstrom": 0.312, "dopants": {"La": {"effective_coordination_number": 5.27, "oxygen_bond_angstrom": 2.433, "share_of_its_oxygens_on_Si": 0.39, "share_of_its_oxygens_on_Hf": 0.61}, "P": {"effective_coordination_number": 3.88, "oxygen_bond_angstrom": 1.54, "share_of_its_oxygens_on_Si": 0.12, "share_of_its_oxygens_on_Hf": 0.25}}, "Si_O_Si_bridges": 40, "oxygens_on_one_Si": 16, "O_O_bonds": 0}, "structure_from_the_learned_potentials": {"cell_angstrom": [10.5, 10.5, 30.0], "elements": "O O Si O O Si O Si Si O O O Si O O O O O O O O O O Si O O O O O Si Si O Si Si O O O O Si O O O O Si Si O Si Si Si O O Si Si O Si O O O Si O O O Si O Si O O Si O O O Si O O Hf O O O Hf O Hf O O O O O O Hf O O Hf O O O O O Hf O Hf O Hf O Hf O Hf Hf O Hf Hf Hf O Hf O O Hf O O Hf O Hf O Hf O O O O O O O O Hf Hf O Hf O O O O Hf O Hf O O O O La O O P La La O O La O La O O O O O P O O La O", "tags": "1011100100000111101111000110011001011110001000101000001011010010000110101212212112111221121111211222112222122221212121221122122111121112222112121111111111111111111111", "positions_angstrom": [[6.947, 7.133, 11.583], [4.267, 9.809, 8.909], [1.683, 5.093, 10.721], [0.519, 1.74, 11.329], [8.69, 3.14, 11.657], [1.011, 0.326, 6.862], [6.202, 9.382, 6.989], [6.741, 0.006, 11.801], [4.406, 6.244, 7.331], [1.91, 1.123, 5.76], [3.037, 5.492, 7.721], [6.726, 3.792, 5.301], [10.164, 8.204, 6.749], [1.153, 6.494, 10.087], [6.942, 0.394, 13.371], [2.364, 3.59, 19.594], [3.925, 7.444, 17.213], [7.624, 4.59, 7.719], [2.207, 9.985, 10.859], [5.336, 9.783, 11.575], [2.876, 5.336, 11.778], [2.885, 1.518, 9.962], [8.337, 10.475, 7.979], [10.288, 6.881, 9.291], [7.386, 8.302, 9.028], [1.927, 4.057, 9.489], [7.962, 9.55, 11.247], [5.408, 3.419, 7.583], [9.9, 5.67, 8.285], [2.018, 1.114, 11.294], [7.556, 9.994, 14.594], [10.489, 1.35, 7.567], [3.357, 1.663, 6.287], [5.737, 6.081, 15.265], [8.288, 2.269, 6.648], [0.46, 4.424, 11.621], [6.736, 5.148, 14.44], [1.648, 8.337, 13.328], [7.789, 8.05, 10.582], [9.252, 4.658, 5.797], [2.946, 2.609, 7.568], [0.332, 9.541, 6.136], [3.847, 10.374, 14.119], [2.288, 4.052, 7.896], [7.985, 3.82, 6.329], [8.599, 2.178, 9.283], [7.656, 2.634, 10.5], [4.647, 9.438, 7.368], [2.864, 10.478, 9.371], [0.233, 6.815, 6.114], [1.908, 10.267, 8.086], [6.268, 4.406, 8.572], [8.918, 1.454, 7.886], [4.84, 5.424, 5.965], [10.493, 3.476, 15.117], [10.433, 8.205, 8.363], [5.674, 2.185, 18.785], [6.632, 3.821, 10.03], [7.622, 9.087, 7.643], [9.239, 7.236, 10.491], [4.16, 0.255, 6.515], [5.475, 5.844, 8.539], [10.265, 3.015, 12.023], [4.175, 7.852, 7.121], [10.364, 5.351, 6.752], [8.543, 8.26, 6.59], [1.026, 4.237, 6.895], [4.053, 5.87, 17.528], [7.372, 7.532, 19.186], [4.233, 2.712, 5.371], [6.755, 1.425, 11.011], [5.255, 3.833, 5.986], [10.406, 2.881, 13.629], [6.596, 0.659, 24.639], [6.736, 8.723, 17.311], [6.599, 4.159, 24.649], [1.345, 0.657, 24.639], [8.401, 9.672, 20.285], [2.64, 9.4, 24.27], [0.447, 7.233, 17.928], [6.293, 5.845, 20.253], [9.366, 2.407, 22.88], [7.75, 2.996, 17.044], [8.392, 2.003, 19.842], [7.49, 8.43, 14.189], [9.037, 7.659, 24.691], [6.644, 5.906, 22.687], [8.99, 3.3, 18.485], [3.49, 2.199, 17.507], [6.641, 9.409, 22.682], [6.65, 2.551, 20.498], [0.199, 0.598, 21.123], [5.536, 7.626, 21.066], [8.657, 9.094, 17.427], [6.645, 2.416, 22.685], [0.146, 4.051, 21.025], [1.124, 2.333, 20.595], [1.393, 5.903, 22.687], [2.643, 2.403, 24.273], [6.597, 7.66, 24.64], [9.371, 8.378, 19.214], [4.902, 5.641, 18.857], [7.892, 9.406, 24.265], [4.113, 9.402, 22.88], [10.479, 0.657, 23.165], [7.893, 2.405, 24.269], [9.019, 0.04, 14.922], [7.893, 5.906, 24.272], [2.641, 5.901, 24.274], [10.478, 7.656, 23.166], [3.786, 7.653, 24.697], [0.515, 5.868, 16.473], [3.791, 4.151, 24.699], [0.05, 4.641, 18.022], [5.227, 7.653, 23.169], [7.67, 4.485, 19.616], [4.115, 5.904, 22.886], [1.472, 9.571, 20.619], [1.344, 7.653, 24.642], [10.482, 4.156, 23.17], [5.573, 0.676, 20.942], [6.526, 9.318, 20.548], [9.037, 0.654, 24.69], [9.364, 9.407, 22.874], [4.66, 6.682, 14.188], [3.785, 0.648, 24.692], [1.395, 2.413, 22.686], [0.548, 9.606, 18.797], [0.421, 2.087, 18.684], [2.7, 0.753, 20.37], [1.813, 3.212, 17.668], [5.232, 4.156, 23.173], [5.482, 4.168, 21.078], [4.179, 0.821, 19.001], [0.075, 7.809, 20.87], [4.117, 2.406, 22.886], [1.391, 9.404, 22.683], [9.04, 4.154, 24.693], [5.226, 0.654, 23.167], [2.586, 8.057, 19.783], [2.313, 8.458, 17.828], [1.348, 4.156, 24.647], [3.114, 10.182, 17.789], [9.365, 5.906, 22.883], [6.456, 7.04, 16.328], [5.804, 2.368, 16.407], [4.017, 2.406, 14.545], [1.56, 8.901, 15.827], [1.244, 7.891, 14.696], [1.478, 5.789, 20.16], [8.311, 6.519, 13.425], [5.655, 9.76, 18.714], [1.522, 4.052, 15.555], [3.253, 4.724, 13.934], [1.848, 1.173, 15.029], [10.458, 0.195, 16.541], [9.681, 4.887, 15.229], [2.5, 5.327, 17.62], [10.292, 2.503, 16.365], [10.284, 7.426, 14.925], [2.013, 6.572, 15.114], [3.101, 1.188, 14.202], [4.744, 5.059, 16.221], [2.711, 1.588, 12.675], [4.047, 8.472, 12.707], [6.562, 10.241, 15.934]]}, "structure_after_r2SCAN": {"cell_angstrom": [10.5, 10.5, 30.0], "elements": "O O Si O O Si O Si Si O O O Si O O O O O O O O O O Si O O O O O Si Si O Si Si O O O O Si O O O O Si Si O Si Si Si O O Si Si O Si O O O Si O O O Si O Si O O Si O O O Si O O Hf O O O Hf O Hf O O O O O O Hf O O Hf O O O O O Hf O Hf O Hf O Hf O Hf Hf O Hf Hf Hf O Hf O O Hf O O Hf O Hf O Hf O O O O O O O O Hf Hf O Hf O O O O Hf O Hf O O O O La O O P La La O O La O La O O O O O P O O La O", "tags": "1011100100000111101111000110011001011110001000101000001011010010000110101212212112111221121111211222112222122221212121221122122111121112222112121111111111111111111111", "positions_angstrom": [[6.81, 7.137, 11.43], [4.267, 9.809, 8.909], [1.796, 5.053, 10.697], [0.516, 1.692, 11.117], [8.882, 3.437, 11.442], [1.011, 0.326, 6.862], [6.202, 9.382, 6.989], [6.887, 0.036, 11.848], [4.406, 6.244, 7.331], [1.91, 1.123, 5.76], [3.037, 5.492, 7.721], [6.726, 3.792, 5.301], [10.164, 8.204, 6.749], [1.106, 6.419, 10.131], [7.147, 0.265, 13.449], [2.782, 2.888, 19.184], [4.406, 6.787, 16.829], [7.624, 4.59, 7.719], [2.05, 9.87, 10.744], [5.476, 9.867, 11.558], [3.15, 5.269, 11.505], [2.968, 1.419, 10.096], [8.337, 10.475, 7.979], [10.288, 6.881, 9.291], [7.386, 8.302, 9.028], [1.863, 4.006, 9.457], [8.055, 9.552, 11.217], [5.408, 3.419, 7.583], [9.9, 5.67, 8.285], [1.945, 0.936, 11.304], [7.845, 9.597, 14.397], [10.489, 1.35, 7.567], [3.357, 1.663, 6.287], [6.088, 5.41, 14.837], [8.288, 2.269, 6.648], [0.813, 4.28, 11.833], [7.054, 4.602, 13.865], [2.182, 7.784, 13.058], [7.778, 8.066, 10.572], [9.252, 4.658, 5.797], [2.946, 2.609, 7.568], [0.332, 9.541, 6.136], [3.936, 10.044, 13.997], [2.288, 4.052, 7.896], [7.985, 3.82, 6.329], [8.599, 2.178, 9.283], [7.736, 2.73, 10.513], [4.647, 9.438, 7.368], [2.854, 10.432, 9.386], [0.233, 6.815, 6.114], [1.908, 10.267, 8.086], [6.268, 4.406, 8.572], [8.918, 1.454, 7.886], [4.84, 5.424, 5.965], [10.424, 2.982, 14.936], [10.433, 8.205, 8.363], [6.193, 1.384, 18.415], [6.622, 3.822, 10.028], [7.622, 9.087, 7.643], [9.207, 7.189, 10.488], [4.16, 0.255, 6.515], [5.475, 5.844, 8.539], [10.362, 2.946, 11.919], [4.175, 7.852, 7.121], [10.364, 5.351, 6.752], [8.543, 8.26, 6.59], [1.026, 4.237, 6.895], [4.478, 5.2, 17.131], [7.761, 6.822, 18.778], [4.233, 2.712, 5.371], [6.981, 1.537, 11.233], [5.255, 3.833, 5.986], [10.235, 2.453, 13.436], [6.976, -0.113, 24.201], [7.134, 7.97, 16.97], [6.979, 3.386, 24.211], [1.725, -0.115, 24.202], [8.771, 8.979, 19.88], [3.021, 8.627, 23.833], [0.859, 6.558, 17.638], [6.651, 5.073, 19.911], [9.746, 1.635, 22.442], [7.766, 3.009, 16.788], [8.847, 1.31, 19.155], [7.52, 8.142, 13.777], [9.418, 6.887, 24.254], [7.024, 5.133, 22.249], [9.272, 2.812, 17.982], [4.064, 1.542, 17.182], [7.021, 8.636, 22.244], [7.158, 1.813, 20.07], [0.593, -0.137, 20.675], [5.9, 6.861, 20.648], [9.062, 8.332, 17.029], [7.025, 1.643, 22.247], [0.521, 3.275, 20.594], [1.504, 1.597, 20.105], [1.773, 5.131, 22.249], [3.023, 1.63, 23.835], [6.977, 6.888, 24.203], [9.771, 7.675, 18.848], [5.327, 4.91, 18.438], [8.272, 8.633, 23.828], [4.493, 8.629, 22.442], [10.859, -0.116, 22.728], [8.274, 1.633, 23.832], [9.39, -0.594, 14.578], [8.273, 5.134, 23.834], [3.022, 5.128, 23.837], [10.858, 6.884, 22.728], [4.166, 6.881, 24.26], [0.807, 5.254, 16.174], [4.171, 3.379, 24.261], [0.472, 3.98, 17.71], [5.607, 6.881, 22.732], [8.128, 3.8, 19.419], [4.496, 5.131, 22.449], [1.916, 8.867, 20.209], [1.725, 6.88, 24.204], [10.862, 3.384, 22.732], [5.986, -0.08, 20.534], [6.909, 8.554, 20.142], [9.418, -0.119, 24.253], [9.744, 8.635, 22.436], [4.945, 6.091, 13.892], [4.166, -0.124, 24.255], [1.776, 1.64, 22.248], [0.933, 8.914, 18.424], [0.996, 1.361, 18.103], [3.123, 0.028, 19.987], [2.373, 2.508, 17.215], [5.612, 3.383, 22.736], [5.859, 3.361, 20.634], [4.646, 0.088, 18.641], [0.446, 7.057, 20.472], [4.498, 1.633, 22.448], [1.771, 8.632, 22.246], [9.421, 3.382, 24.255], [5.607, -0.119, 22.73], [2.983, 7.341, 19.354], [2.74, 7.781, 17.41], [1.728, 3.383, 24.21], [3.51, 9.5, 17.428], [9.746, 5.134, 22.445], [6.956, 6.394, 15.769], [6.199, 1.825, 16.015], [4.163, 2.076, 14.32], [1.804, 8.365, 15.517], [1.583, 7.374, 14.354], [1.828, 5.061, 19.724], [8.538, 6.216, 13.197], [6.01, 8.976, 18.345], [1.536, 3.425, 15.235], [3.398, 4.298, 13.571], [2.159, 0.874, 15.297], [10.717, -0.364, 16.361], [9.775, 4.478, 15.102], [2.932, 4.645, 17.169], [9.981, 1.93, 16.036], [10.616, 6.923, 14.39], [2.292, 6.044, 14.886], [3.218, 0.842, 14.193], [5.148, 4.412, 15.805], [2.432, 1.249, 12.808], [4.658, 8.088, 12.584], [6.983, 9.697, 15.819]]}, "run_times": ["melt and quench of 2 cells with the learned potential PET-MAD, 64 runs (166 atoms): 2,518 to 6,995 s each on 4 vCPUs (AMD EPYC, Intel Xeon).", "r²SCAN relaxation, 128 runs (166 atoms): 120 to 967 s each on 16 vCPUs (AMD EPYC, Intel Xeon).", "HSE06 single point, 4 runs (166 atoms): 465 to 1,938 s each on 16 vCPUs (AMD EPYC, Intel Xeon)."]}